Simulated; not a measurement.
{"formula": "HfZr2TaN4", "space_group": "P2/m", "property": "orbital make-up of the electronic states", "method": {"name": "r²SCAN, with Löwdin's projections of the states", "program": "our DFT code", "known_error": "In our tests on 61 crystals, our DFT code and VASP agreed within 0.05 eV on a centre and 1 point on a share nine times in ten, but another choice of orbitals often changes a share by 10 to 60% of itself, and typically moves a centre by 0.1 eV, or by 0.3 for an early metal's d and 0.7 for a metal's p."}, "notes": ["Our DFT code projects the states on free atoms' orbitals, made orthogonal by Löwdin's method, and our own script averages over energy, so counts and shares are approximate.", "A shell's centre is the mean energy of the middle 80% of its filled states, over all its element's atoms, and its marks are the means around their 10% and 90% points. Its count includes its share of the bonds, so a formally empty shell has one too.", "What a shell has below the lowest energy that is counted, as in the 2s bands of N, O and F, is left out, so its count can be short.", "Energies are from the Fermi level, and states are counted down to −12 eV. A shell may have gaps between its marks, so its centre is a mean and needn't be a level. Weight in a distant band can pull a mark far out, and the centre too.", "Densities of states are of both spins, and are converged to about 5%, except beside narrow peaks and in dips. Those at the Fermi level are averaged over about 0.1 eV, so beside a steep edge they take in its tail.", "The rest of the states lies in shells that aren't named, such as most elements' outer s, or in no orbital, as between the atoms. Most metals' empty p shells aren't projected on, so their neighbours' counts and shares take in part of that weight.", "These states are calculated without spin–orbit coupling, which would split Hf 5d and Ta 5d."], "values": {"filled_shells": {"Hf 5d": {"electrons_per_atom": 2.3, "centre_eV": -5.02, "lower_mark_eV": -7.6, "upper_mark_eV": -0.7}, "Zr 4d": {"electrons_per_atom": 2.5, "centre_eV": -4.3, "lower_mark_eV": -7.4, "upper_mark_eV": -0.5}, "Ta 5d": {"electrons_per_atom": 3.3, "centre_eV": -4.5, "lower_mark_eV": -7.5, "upper_mark_eV": -0.5}, "N 2p": {"electrons_per_atom": 4.1, "centre_eV": -5.91, "lower_mark_eV": -7.6, "upper_mark_eV": -3.8}}, "states_at_the_fermi_level_per_eV_per_atom": 0.34, "mean_states_per_eV_per_atom_in_ranges_from_the_fermi_level": {"−1.5 to 0 eV": 0.27, "−0.3 to 0 eV": 0.34, "0 to 0.3 eV": 0.36, "0 to 1.5 eV": 0.4}, "shares_at_the_fermi_level_percent": {"Zr 4d": 39, "Ta 5d": 27, "N 2p": 17, "Hf 5d": 13, "the rest": 4}, "states_at_the_fermi_level_per_eV_per_atom_of_its_element": {"Hf 5d": 0.35, "Zr 4d": 0.53, "Ta 5d": 0.74, "N 2p": 0.12}}, "structure": {"cell": {"a": 5.531, "b": 3.194, "c": 5.541, "beta": 109.42}, "sites": [["Hf", "1a", 0, 0, 0], ["Zr", "1f", 0, 0.5, 0.5], ["Zr", "1g", 0.5, 0, 0.5], ["Ta", "1e", 0.5, 0.5, 0], ["N", "2m", 0.2557, 0, 0.7626], ["N", "2n", 0.2473, 0.5, 0.2385]], "relaxed_in": "r²SCAN", "starting_structure": "a calculated one from the Alexandria database"}, "ground_state": {"method": "r²SCAN", "program": "our DFT code", "energy_above_hull_meV_per_atom": 115, "magnetic_order": "none"}, "notes_on_the_results": {"notes": ["Within 1.5 eV of the Fermi level the density of states, per eV and atom and averaged over about 0.1 eV, is highest (0.47) at the upper end of that range. Within 1.5 eV of the Fermi level it is lowest (0.20) at the lower end of that range."]}, "run_times": {"this_property": ["Our DFT code, r²SCAN single point with density of states (8 atoms, 539 k-points, 3,549-point k-mesh for the density of states): 30 s on 16 vCPUs (Intel Xeon)."]}}